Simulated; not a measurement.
{"formula": "Hf2TiNi4Sb4", "space_group": "I-42m", "property": "electric field gradients and quadrupole couplings", "method": {"name": "r²SCAN", "program": "our DFT code", "known_error": "In our tests on 74 crystals, 83 quadrupole couplings of various elements lay typically 10% from the measured ones, and within 25% four times in five, though small ones can be far off."}, "notes": ["The gradients are for atoms at rest. Vzz is the tensor's principal value of largest size. A coupling is the size of eQVzz/h, for the isotope's tabulated quadrupole moment Q (Stone, IAEA, INDC(NDS)-0833, 2021). A site's number counts its element's sites in the structure's order.", "Spin–orbit coupling is left out, which can move the gradients at and beside Hf and Sb. In our tests it moved some heavy elements' by next to nothing, and Bi's in Bi₂Se₃ by over half.", "The gradient at Ni is less sure than the known error says. In our repeats of gradients over 0.3 × 10²¹ V/m² that passed our other checks, our DFT code's and VASP's sizes differed by over a quarter at 17 of 48 sites of Ni and 12 of 44 of Ir, against 4% of all others."], "caution": "Some of these results are doubtful; see the notes after them.", "values": {"sites": {"Hf": {"Vzz_1e21_V_per_m2": -3.62, "asymmetry": 0.0, "isotope": "177Hf", "quadrupole_coupling_size_MHz": 295, "highest_NQR_line_MHz": 63.1}, "Ti": {"Vzz_1e21_V_per_m2": -0.43, "asymmetry": 0.0, "isotope": "49Ti", "quadrupole_coupling_size_MHz": 2.59, "highest_NQR_line_MHz": 0.556}, "Ni": {"Vzz_1e21_V_per_m2": 2.7, "asymmetry": 0.94, "isotope": "61Ni", "quadrupole_coupling_size_MHz": 10.6, "highest_NQR_line_MHz": 6.01}, "Sb1": {"Vzz_1e21_V_per_m2": -6.08, "asymmetry": 0.76, "Vzz_axis": "along c", "isotope": "121Sb", "quadrupole_coupling_size_MHz": 79.8, "highest_NQR_line_MHz": 22.0}, "Sb2": {"Vzz_1e21_V_per_m2": -6.98, "asymmetry": 0.99, "isotope": "121Sb", "quadrupole_coupling_size_MHz": 91.6, "highest_NQR_line_MHz": 24.3}}}, "structure": {"cell": {"a": 5.988, "c": 11.842}, "sites": [["Hf", "4d", 0, 0.5, 0.25], ["Ti", "2a", 0, 0, 0], ["Ni", "8i", 0.2344, 0.2344, 0.1264], ["Sb", "4c", 0, 0.5, 0], ["Sb", "4e", 0, 0, 0.2637]], "relaxed_in": "r²SCAN", "starting_structure": "a calculated one from the Open Quantum Materials Database"}, "ground_state": {"method": "r²SCAN", "program": "our DFT code", "energy_above_hull_meV_per_atom": 9, "magnetic_order": "none"}, "notes_on_the_results": {"notes": ["By Löwdin's projections, Sb1's p orbital along the axis of Vzz holds 1.29 electrons, and the two across it 1.28 each on average; Sb2's p orbital along the axis of Vzz holds 1.29 electrons, and the two across it 1.23 each on average. These counts move charge from anions to cations, so they compare only between sites with like neighbours, and to about 0.03 electron. In our tests an imbalance of under 0.2 electron followed the gradient poorly.", "Where the asymmetry is near 1, Vzz's sign and axis say little.", "The remaining notes are on the crystal's structure and ground state.", "Without spin–orbit coupling, a narrow gap in r²SCAN of a compound of Sb, Te, Hg or Tl can be too wide as well as too narrow."]}, "run_times": {"this_property": ["Our DFT code, r²SCAN single point with electric field gradients (11 atoms, 200 k-points): 27 s on 4 vCPUs (AMD EPYC).", "Our DFT code, r²SCAN single point (11 atoms, 200 k-points): 34 s on 4 vCPUs (AMD EPYC).", "Together these used 4.1 vCPU-minutes."]}}